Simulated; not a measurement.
{"formula": "Cs2OsCl6", "space_group": "Fm-3m", "property": "refractive index and optical absorption", "method": {"name": "r²SCAN+rVV10 by independent particles, moved to HSE06's gap, without excitons, local fields, phonons or spin–orbit coupling", "program": "dft", "known_error": "In our test on PbTe, whose gap spin–orbit coupling nearly closes, this method falsely made it a solar cell of 28% efficiency."}, "notes": ["Spin–orbit coupling, which is left out, may change the gap and this spectrum.", "The onsets share the error of HSE06's gap. In our one test on a magnet of a 4d or 5d metal HSE06's gap was about 2 eV wider than the measured one, and in 44 magnetic insulators of 3d metals it missed by 0.7 eV on average.", "Coordinates of k are in the reciprocal axes of the conventional cell.", "The remaining notes are on the crystal's structure and ground state.", "The ground state's two gaps alone don't show whether spin–orbit coupling has inverted the bands.", "Without a U, the gap in r²SCAN+rVV10 of a compound with moments on an open d shell can be several times too narrow.", "With spin–orbit coupling a gap in r²SCAN+rVV10 is usually too narrow, unless the bands are inverted, so it needn't be nearer the real one than the gap without.", "The magnetic orders were compared without spin–orbit coupling, which is strong on Os, and can change which is lowest.", "r²SCAN+rVV10 can choose the wrong magnetic order, or give one to a crystal that really has none."], "caution": "Some of these results are doubtful; see the notes after them.", "structure": {"cell": {"a": 10.124}, "sites": [["Cs", "8c", 0.25, 0.25, 0.25], ["Os", "4a", 0, 0, 0], ["Cl", "24e", 0.2317, 0, 0]], "relaxed_in": "r²SCAN+rVV10", "starting_structure": "a calculated one, made by putting other elements into a structure from the Materials Project or the Crystallography Open Database and relaxing it with the learned potential PET-OMat"}, "values": {"refractive_index_at_long_wavelengths": 2.0, "electronic_permittivity": 3.98, "refractive_index_at_589_nm": 1.65, "abbe_number": null, "onset_of_direct_absorption_at_1_per_μm_eV": 1.63, "onset_above_band_gap_eV": 0.05, "onset_of_direct_absorption_at_10_per_μm_eV": 1.63, "direct_absorption_at_589_nm_per_μm": 0, "efficiency_of_an_ideal_solar_cell_0.5_μm_thick_by_direct_absorption_percent": 10.1}, "ground_state": {"method": "r²SCAN+rVV10", "program": "dft", "energy_above_hull_meV_per_atom": 0, "magnetic_order": "ferromagnetic", "kind_of_order_is_decided_in_this_method": false}, "notes_on_the_results": {"notes": ["Spin–orbit coupling takes much of r²SCAN+rVV10's gap, so this spectrum, which lacks it, may be far from the real one.", "Every transition is moved up by 1.19 eV, which makes the least direct gap 1.63 eV, as in HSE06. The band gap in HSE06 is 1.58 eV, and without phonons nothing is absorbed between the two.", "The transition across r²SCAN+rVV10's least direct gap, at a point near k = (0.58, 0.28, 0.28), is weak: its Kane energy 2|p|²/m is 0.04 eV, as a mean over polarisations. No transition at that point up to 3.0 eV higher has a mean Kane energy of 1 eV. But absorption is strong just above that gap, so the transition across the least direct gap doesn't describe the edge.", "Up to 9 eV, the mean ε₂, smoothed by 0.1 eV, has peaks of 4.6 at 1.7 eV, 2.8 at 4.3 eV, 3.3 at 6.3 eV and 3.6 at 7.8 eV.", "The mean index rises by 0.8324 from 656 to 486 nm, for an Abbe number of 0.8, which doesn't count, since the crystal absorbs at or near those wavelengths.", "Sunlight (AM1.5G) offers 26.2 mA/cm² above the band gap of 1.58 eV, of which a film 500 nm thick on a mirror, with no reflection at its front, absorbs 8.7. With only the radiative loss of a perfect absorber with that gap, a film's efficiency would be 10.1%. That is as uncertain as the absorption near the edge.", "The shift exceeds the gap that it corrects, so the strength of the absorption near the edge is uncertain. Where that absorption is strong, the index is uncertain too, even at long wavelengths. In a magnet one shift for all transitions is crude, and those within an ion's own shell, which colour many such crystals, are missing. Its magnetic order, with its orbitals, has less symmetry than the given structure, and so adds to any difference between polarisations. Domains, or warmth, would average that part out. If p, d or f levels of Os form a band edge, spin–orbit coupling mixes them, which can brighten a weak or forbidden transition, though not one that parity forbids.", "The order of its spins splits polarisations that the given structure makes alike, so the spread of the onsets is unsure, and the birefringence may owe something to that order.", "The remaining notes are on the crystal's structure and ground state.", "A distortion to a lower symmetry strains the crystal by up to 0.2%, which is averaged out in the structure that is given.", "By the formula's charges, its Os has four 5d electrons, and in an octahedron spin–orbit coupling usually leaves such an ion with no moment (J = 0). So the real crystal may well have no moments on Os, and no order of them. In our tests K₂OsBr₆ and Ba₂YIrO₆ kept their moments even with the coupling, though both are really non-magnetic (Warzanowski et al., doi:10.1103/PhysRevB.108.125120, 2023; and Hammerath et al., arXiv:1707.06027, 2017)."]}, "run_times": {"this_property": ["HSE06 single point with band energies (9 atoms, 3×3×3 k-mesh, bands at 5 k-points, spin-polarised): 14 s on 16 vCPUs (AMD EPYC).", "r²SCAN+rVV10 single point with independent-particle optics (9 atoms, 196 k-points, 98-point k-mesh for the optics, 91 bands, k·p interpolation between the k-points, spin-polarised): 17 s on 16 vCPUs (AMD EPYC).", "r²SCAN+rVV10 single point with independent-particle optics (9 atoms, 196 k-points, 1 k-point for the optics, 18 empty bands, spin-polarised): 18 s on 16 vCPUs (AMD EPYC).", "Together these used 13 vCPU-minutes."]}}